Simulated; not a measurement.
{"formula": "CaMn4Sn6", "space_group": "I-42m", "property": "orbital make-up of the electronic states", "method": {"name": "r²SCAN, with Löwdin's projections of the states", "program": "our DFT code", "known_error": "In our tests on 61 crystals, our DFT code and VASP agreed within 0.05 eV on a centre and 1 point on a share nine times in ten, but another choice of orbitals often changes a share by 10 to 60% of itself, and typically moves a centre by 0.1 eV, or by 0.3 for an early metal's d and 0.7 for a metal's p."}, "notes": ["Our DFT code projects the states on free atoms' orbitals, made orthogonal by Löwdin's method, and our own script averages over energy, so counts and shares are approximate.", "A shell's centre is the mean energy of the middle 80% of its filled states, over all its element's atoms, and its marks are the means around their 10% and 90% points. Its count includes its share of the bonds, so a formally empty shell has one too.", "Energies are from the Fermi level, and states are counted down to −12 eV, or −17 for Sn 5s and Sn 5p. A shell may have gaps between its marks, so its centre is a mean and needn't be a level. Weight in a distant band can pull a mark far out, and the centre too.", "Densities of states are of both spins, and are converged to about 5%, except beside narrow peaks and in dips. Those at the Fermi level are averaged over about 0.1 eV, so beside a steep edge they take in its tail.", "The rest of the states lies in shells that aren't named, such as most elements' outer s, or in no orbital, as between the atoms. Most metals' empty p shells aren't projected on, so their neighbours' counts and shares take in part of that weight.", "The empty d shell of Ca is projected on for the shares, and not for the counts.", "The d shell of Ca is wide enough to take in part of the neighbours' states, so its weight at the Fermi level can be too high.", "These states are calculated without spin–orbit coupling, which would split Sn 5p.", "The remaining notes are on the crystal's structure and ground state.", "r²SCAN puts grey tin, the reference for Sn, about 0.1 eV per atom too far below white tin, the metal (against the real difference in Mehl et al., arXiv:2010.07168). So a metal's formation energy can be about 0.1 eV too high for each Sn atom, as our fit to measured intermetallics also finds, with a wide scatter. That changes its energy above the hull only where elemental Sn is a competing phase.", "r²SCAN can give a metal moments that are too large, or that the real one lacks, and can choose the wrong order.", "r²SCAN's large moments on Mn made several metals' volumes over 5% too large in our tests."], "caution": "The crystal's structure or ground state is in some doubt; see the notes after the results.", "values": {"filled_shells": {"Mn 3d": {"electrons_per_atom": 5.8, "centre_eV": -2.79, "lower_mark_eV": -4.4, "upper_mark_eV": -0.9}, "Sn 5s": {"electrons_per_atom": 1.6, "centre_eV": -7.51, "lower_mark_eV": -9.9, "upper_mark_eV": -2.8}, "Sn 5p": {"electrons_per_atom": 2.9, "centre_eV": -3.13, "lower_mark_eV": -7.0, "upper_mark_eV": -0.9}}, "states_at_the_fermi_level_per_eV_per_atom": 0.46, "mean_states_per_eV_per_atom_in_ranges_from_the_fermi_level": {"−1.5 to 0 eV": 0.51, "−0.3 to 0 eV": 0.41, "0 to 0.3 eV": 0.69, "0 to 1.5 eV": 0.71}, "shares_at_the_fermi_level_percent": {"Mn 3d": 50, "Sn 5p": 31, "Sn 5s": 6, "Ca 3d": 5, "the rest": 8}, "states_at_the_fermi_level_per_eV_per_atom_of_its_element": {"Ca 3d": 0.25, "Mn 3d": 0.63, "Sn 5s": 0.047, "Sn 5p": 0.26}}, "structure": {"cell": {"a": 7.031, "c": 9.893}, "sites": [["Ca", "2a", 0, 0, 0], ["Mn", "8i", 0.1486, 0.1486, 0.4202], ["Sn", "4c", 0, 0.5, 0], ["Sn", "8i", 0.2, 0.2, 0.704]], "relaxed_in": "r²SCAN", "starting_structure": "a calculated one from the Open Quantum Materials Database"}, "ground_state": {"method": "r²SCAN", "program": "our DFT code", "energy_above_hull_meV_per_atom": 107, "magnetic_order": "antiferromagnetic"}, "notes_on_the_results": {"notes": ["Within 1.5 eV of the Fermi level the density of states, per eV and atom and averaged over about 0.1 eV, is highest (0.92) at +1.30 eV. Within 1.5 eV of the Fermi level it is lowest (0.38) at −0.10 eV.", "The remaining notes are on the crystal's structure and ground state.", "In its magnetic order, a distortion shifts atoms by up to 0.06 Å, which is averaged out in the structure that is given."]}, "run_times": {"this_property": ["Our DFT code, r²SCAN single point with density of states, 2 runs (22 atoms, 100 k-points, 700-point k-mesh for the density of states, spin-polarised): 9.7 to 19 min each on 16 vCPUs (Intel Xeon).", "Of these, the runs added for the analysis of the shells (methods run: r²SCAN) used 2.6 vCPU-hours.", "Of these, the runs added for the analysis of the Fermi level (methods run: r²SCAN) used 5.1 vCPU-hours.", "A calculation may also rest on runs that weren't added for it."]}}